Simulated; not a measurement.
{"formula": "TlPb2Cl5", "space_group": "P2_1/c", "property": "lattice thermal conductivity", "of": {"temperature_K": 600}, "method": {"name": "the phonons' Boltzmann equation with three-phonon, four-phonon and isotope scattering, and wave-like tunnelling between branches, on forces from r²SCAN+rVV10", "program": "The DFT code, phono3py 4.13 and FourPhonon 1.3, with our own scripts for the force constants", "known_error": "In our tests near 300 K, some in PBEsol, crystals that were too anharmonic for this method or had imaginary modes came out at 0.3 to 4 times the measured value."}, "notes": ["The crystal is taken as perfectly ordered, and any mixing of its elements on one kind of site, as in a solid solution, would usually lower the conductivity, and greatly if their masses differ widely.", "An element's sites are numbered in the order in which the structure lists them.", "Wavevectors q are in the reciprocal axes of the conventional cell.", "The vibrations are calculated without spin–orbit coupling, which can shift them with such heavy atoms.", "The remaining notes are on the crystal's structure and ground state.", "Without spin–orbit coupling, the gap in r²SCAN+rVV10 of a halide of Tl or Pb is typically about 10% too narrow.", "With spin–orbit coupling a gap in r²SCAN+rVV10 is usually too narrow, so it needn't be nearer the real one than the gap without."], "caution": "Some of these results are doubtful; see the notes after them.", "structure": {"cell": {"a": 8.915, "b": 7.851, "c": 12.4, "beta": 90.19}, "sites": [["Tl", "4e", 0.0109, 0.0526, 0.1666], ["Pb", "4e", 0.2464, 0.569, 0.0069], ["Pb", "4e", 0.495, 0.5167, 0.3244], ["Cl", "4e", 0.0422, 0.1777, 0.4167], ["Cl", "4e", 0.2692, 0.6868, 0.7766], ["Cl", "4e", 0.2763, 0.1556, 0.6886], ["Cl", "4e", 0.2787, 0.5389, 0.5011], ["Cl", "4e", 0.4572, 0.167, 0.4041]], "relaxed_in": "r²SCAN+rVV10", "starting_structure": "a calculated one from the Materials Project"}, "values": {"conductivity_W_per_m_K": null}, "ground_state": {"method": "r²SCAN+rVV10", "program": "dft", "energy_above_hull_meV_per_atom": 0, "magnetic_order": "none"}, "notes_on_the_results": {"notes": ["The conductivity isn't settled, since in displacements as large as thermal motion's at 600 K the cubic forces are 35.8% of the harmonic ones, and we trust force constants of the lattice at rest only up to 30%. The fitted force constants give no imaginary phonon.", "Its phonons' widths are on average 29.5% of their frequencies, counting none as over 100%, where we trust this perturbation theory only up to 8%. Without four-phonon scattering, whose calculated rates are unsure once they are so high, the mean width would be 18.2%. The solution itself came to 0.32 W/(m K), as a mean over directions. That and the figures below may be far off, and count as no values. In our tests, crystals that were too anharmonic mostly came out at 0.4 to 0.9 times their measured conductivities, but CuI at 4 times. The force constants were fitted to the forces in 70 randomly displaced supercells, with Born charges found by perturbation theory with r²SCAN.", "By direction, the solution came to 0.33 W/(m K) along a, 0.31 along b and 0.34 along c.", "The heat capacity is 1.52 MJ/(m³ K). In displacements as large as classical thermal motion's, the cubic forces are 36% of the harmonic ones. The strongest bonds set that figure, which says little of a loosely held atom. Over all the modes, most of which carry little heat, the phonons' widths are on average 29.5% of their frequencies, and would be 18.2% without four-phonon scattering. Four-phonon collisions make 32% of the scattering of those that carry the heat.", "Half of the heat is carried by phonons below 16 cm⁻¹, and nine tenths below 92, in a spectrum that reaches 225. Half is carried by free paths of over 4.3 nm, in modes that hold 0.35% of the heat capacity. Half is carried by phonons that are faster than 1.2 km/s, and half by those that live longer than 3.1 ps. These medians follow whichever modes still carry the heat, so more scattering can raise them.", "By frequency, in steps of 20 cm⁻¹ from zero, the shares of the heat are 58, 18, 11, 2, 1, 2, 2 and 2%, with 4% above 160. By branch, counted from the lowest at each wavevector, the first 6 carry 29, 24, 17, 1, 1 and 0%, and the other 90 together 27%.", "These are the 8 modes with the largest shares of the heat on this mesh of 175 wavevectors, each with its number of equivalent wavevectors, its frequency, speed and lifetime, and their joint share: branch 3 at q = (0, 0, 1/5), ×2, 14 cm⁻¹, 2.5 km/s, 9.0 ps, 6.3%; branch 1 at q = (0, 0, 1/5), ×2, 8 cm⁻¹, 1.4 km/s, 18 ps, 3.9%; branch 3 at q = (1/5, 0, 0), ×2, 21 cm⁻¹, 2.6 km/s, 2.9 ps, 3.4%; branch 1 at q = (0, 1/7, 0), ×2, 8 cm⁻¹, 1.3 km/s, 14 ps, 3.3%; branch 2 at q = (0, 0, 1/5), ×2, 8 cm⁻¹, 1.4 km/s, 13 ps, 3.0%; branch 2 at q = (0, 1/7, 1/5), ×4, 13 cm⁻¹, 1.5 km/s, 5.4 ps, 2.7%; branch 2 at q = (0, 1/7, 0), ×2, 10 cm⁻¹, 1.6 km/s, 7.7 ps, 2.6%; branch 3 at q = (0, 1/7, 0), ×2, 16 cm⁻¹, 2.4 km/s, 3.1 ps, 2.4%. The modes nearest Γ also stand for the longer waves that the mesh misses, so their shares, and those of the lowest frequencies, depend on the mesh. The four-phonon rates are sampled at random, so the lifetime and share of a mode that is scattered mostly that way can be far off.", "It would be 12% higher without four-phonon scattering, the same with one isotope of each element, and the same by relaxation times, which treat every collision as resisting the flow. Tunnelling between modes gives 78% of it, or 0.25 W/(m K), which is left out of the shares of the heat above. Our own correction for the longest sound waves, which phono3py's mesh samples poorly, gives 4% of the conductivity. In grains of 100 nm, whose walls scatter every phonon, it is 0.32 W/(m K), or 100% as much. That includes 0.25 W/(m K) of tunnelling, which was calculated again with the walls' scattering added to the modes' widths. Of the heat in those grains, tunnelling aside, half is carried below 18 cm⁻¹ and nine tenths below 102, and the lowest three branches carry 68%. With tunnelling, the conductivity within such a grain is 0.32 W/(m K) along a, 0.30 along b and 0.33 along c. Tunnelling isn't calculated again for the mean values without four-phonon scattering and with one isotope of each element, but is held at 0.25 W/(m K).", "By the fitted force constants, the lowest optical mode at Γ is 27 cm⁻¹, with 74% of its kinetic energy on Tl and 21% on Pb (20% on Pb2); and the lowest mode of the waves that double the cell, at q = (0, 0, 1/2), is 18 cm⁻¹, with 50% of its kinetic energy on Pb (25% on Pb2 and 24% on Pb1), 35% on Tl and 15% on Cl. Under 40 cm⁻¹ the fit can be off by tens of cm⁻¹, and can hide a weak instability. A mode can be low because its atoms are heavy, so these shares needn't show which atom is held most loosely.", "At 600 K its phonons are strongly damped. Heat then also shifts their frequencies, which is left out, and can change the value by a third or more.", "A separate calculation of its harmonic spectrum, by frozen waves, found no imaginary mode at its own wavevectors.", "The remaining notes are on the crystal's structure and ground state.", "The ground state's band edges weren't searched for again with spin–orbit coupling, so its gap with that may be too wide."]}, "run_times": {"this_property": ["Drawing of randomly displaced supercells: 2 s on 4 vCPUs (AMD EPYC).", "r²SCAN+rVV10 single point, 74 runs: from 8 s (96 atoms, 1 k-point) to 67 s (128 atoms, 2 k-points) on 16 vCPUs, summing to 29 min.", "r²SCAN DFPT permittivity and Born charges with their ground state (32 atoms, 18 k-points, further k-points of its own for the field's response): 40 s on 16 vCPUs (AMD EPYC).", "phono3py and FourPhonon, phonon Boltzmann transport with three-phonon scattering and randomly sampled four-phonon processes, after a fit of force constants to given forces (32 atoms, 175 three-phonon q-points): 11 min on 16 vCPUs (Intel Xeon).", "Together these used 11 vCPU-hours."]}}